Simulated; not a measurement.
{"material": "amorphous SiO₂/largely crystalline HfO₂ with an oxide layer of 75% Zr and 25% Hg", "family": "dipole layers between amorphous silica and largely crystalline hafnia", "design": {"dopant": "Zr", "codopant": "Hg", "share": 25}, "added_cations_1e14_per_cm2": {"Hg": 1.81, "Zr": 5.44}, "method": "Learned potentials made this structure. NEP89 quenched the two films, and PET-MAD relaxed them, and then, with every mass set to 25 u, melted the middle of the stack at 5000 K, held it at 3200 K for 4.5 ps, cooled it to 1400 K in 9 ps and then to 100 K, and relaxed it. r²SCAN at 500 eV (PAW, Γ point, dipole correction) then relaxed it for up to 12 steps, towards 0.12 eV/Å. Atoms tagged 0 stayed where the potentials put them, and those tagged 2 moved as one body. The undoped stacks' and crystalline oxides' values were calculated beforehand in the DFT code, with the same PAW files. A threshold shift is the vacuum step of a blank, which is the same stack with a layer of HfO₂, less this stack's.", "check_against_measurements": "This method missed its check: for six elements, differences between mean shifts were 0.32 V off, where 0.25 was allowed and predicting no change gives 0.44. That supports a large change's direction, and not its size. The other quantities are unchecked. No measured shift was compared for Hg. No measured shift was compared for Zr.", "limits": "There is no silicon channel, gate metal or fixed charge, and the layer was put at the interface by hand. The potentials have no explicit long-range electrostatics. PET-MAD's energies favour large dipoles more than r²SCAN's do, so it probably exaggerates differences between layers. The slab's free faces can set its gap. The melt's height is fixed by an assumed volume for each oxide, which the added thickness mostly repeats.", "note": "This is one small glass. Its step scatters from glass to glass by 0.6 to 1.2 V, depending on the layer, so only the mean of many is a prediction. A state's shares are as the DFT code divides it among the atoms, and another division would give other shares.", "zero_of_the_shifts": "The blank only adds HfO₂ to HfO₂, which should shift nothing, yet its vacuum step lies 0.26 ± 0.05 V from that of the stack with no layer, for an unknown cause. So the zero of these shifts is unsure by about that much, and those from the blank were mostly more negative than the measured ones.", "threshold_shift_of_all_cells_V": {"mean": -0.465, "standard_error": 0.078, "cells": 104, "mean_from_the_stack_with_no_layer": -0.166}, "r2SCAN": {"vacuum_step_hafnia_less_silica_eV": -1.834, "slab_gap_eV": 3.799, "highest_filled_state_shares": {"O": 0.94, "Si": 0.03, "Hf": 0.0, "Hg": 0.03, "Zr": 0.01}, "lowest_empty_state_shares": {"O": 0.49, "Si": 0.02, "Hf": 0.07, "Hg": 0.35, "Zr": 0.08}, "threshold_shift_V": 0.216, "largest_force_left_eV_per_angstrom": 0.096, "dopants": {"Hg": {"effective_coordination_number": 2.01, "oxygen_bond_angstrom": 2.01, "share_of_its_oxygens_on_Si": 0.5, "share_of_its_oxygens_on_Hf": 0.25}, "Zr": {"effective_coordination_number": 5.12, "oxygen_bond_angstrom": 2.071, "share_of_its_oxygens_on_Si": 0.28, "share_of_its_oxygens_on_Hf": 0.68}}, "Si_O_Si_bridges": 42, "oxygens_on_one_Si": 12, "O_O_bonds": 0}, "structure_from_the_learned_potentials": {"cell_angstrom": [10.5, 10.5, 29.0], "elements": "O O O O Si O Si O O O O O Si O O Si Si Si O Si Si O O O Si O Si O O Si O O O Si O O O O O Si Si O O Si O O O O O Si Si O O O O O O Si Si O Si O O O Si Si O O Si O O Si O O Hf Hf O O O O O O O O O Hf Hf O Hf O Hf Hf Hf Hf O O Hf O Hf O O O O O O O O Hf Hf O Hf Hf Hf O O O Hf O O O O O O Hf O Hf O O O O O O Hf Hf O O O Hf O O O O Hf Hf Hg Zr O O O Zr O O Zr O Zr O O O O Hg O Zr O Zr O O", "tags": "1011000011011110101110010000111011011111000100010111010000001110010100101121121211222112121112222122121112122222112222212112111112122121111222121111111111111111111111", "positions_angstrom": [[6.361, 2.562, 10.178], [8.443, 6.073, 7.729], [6.444, 4.692, 11.897], [6.213, 0.773, 11.979], [9.724, 2.888, 8.21], [2.887, 0.908, 7.915], [4.263, 3.494, 6.882], [10.034, 6.24, 5.719], [0.715, 9.234, 10.06], [2.947, 2.302, 13.12], [4.219, 4.968, 6.216], [3.032, 6.336, 13.475], [3.533, 1.771, 9.14], [1.951, 8.137, 12.056], [6.189, 6.863, 13.787], [7.697, 0.242, 5.74], [2.031, 1.743, 11.893], [8.454, 5.959, 6.096], [8.758, 1.399, 11.976], [6.865, 8.475, 16.625], [6.283, 4.183, 10.386], [3.634, 6.554, 8.077], [2.22, 6.694, 5.913], [9.44, 2.084, 9.622], [1.938, 1.7, 6.828], [7.77, 4.581, 5.505], [6.352, 8.117, 5.999], [4.83, 7.526, 5.855], [9.34, 6.321, 10.392], [6.106, 0.95, 10.36], [0.609, 2.485, 11.829], [3.028, 2.708, 6.126], [8.901, 8.753, 8.849], [8.841, 5.425, 9.124], [8.655, 2.882, 7.023], [7.512, 4.64, 9.479], [7.217, 2.703, 13.678], [5.025, 4.998, 9.778], [2.648, 2.085, 10.44], [9.637, 2.501, 11.197], [7.491, 9.409, 8.383], [9.236, 10.458, 5.296], [0.541, 7.594, 7.814], [0.914, 9.306, 11.682], [6.641, 9.567, 5.267], [3.904, 3.24, 8.475], [10.012, 4.357, 8.845], [6.945, 10.208, 9.711], [6.643, 8.289, 7.582], [4.134, 6.34, 9.62], [9.694, 5.554, 11.802], [1.696, 0.167, 12.065], [7.672, 0.173, 7.374], [10.032, 9.062, 12.505], [0.144, 10.117, 7.581], [0.609, 8.67, 5.412], [5.844, 3.1, 6.711], [0.024, 8.908, 8.662], [0.727, 7.261, 6.213], [7.322, 1.73, 5.188], [2.178, 6.55, 12.084], [4.996, 4.535, 14.393], [2.917, 6.124, 10.706], [1.306, 0.767, 5.656], [0.179, 10.134, 5.951], [7.465, 1.27, 12.927], [0.671, 2.4, 7.629], [8.792, 6.17, 13.033], [3.73, 6.478, 6.48], [7.495, 7.1, 5.454], [4.668, 0.767, 9.676], [7.357, 3.101, 6.094], [0.761, 5.744, 12.155], [2.227, 5.345, 19.993], [7.353, 7.045, 23.384], [3.546, 5.28, 18.46], [4.885, 1.743, 20.064], [8.5, 1.795, 23.812], [4.611, 7.045, 18.303], [8.827, 3.547, 21.999], [4.715, 2.062, 16.013], [10.224, 8.733, 20.19], [3.25, 5.292, 23.81], [0.853, 3.542, 21.806], [0.814, 8.795, 23.765], [1.496, 6.242, 15.838], [3.435, 3.23, 14.795], [8.502, 8.793, 23.812], [8.479, 5.323, 17.525], [6.101, 3.547, 21.8], [8.944, 1.932, 18.32], [6.288, 3.505, 19.56], [0.821, 6.916, 19.622], [7.353, 3.545, 23.386], [3.256, 8.799, 23.808], [6.06, 8.797, 23.753], [4.692, 8.797, 22.279], [4.365, 10.477, 18.019], [9.944, 8.796, 22.29], [3.255, 1.796, 23.808], [7.633, 0.119, 14.078], [3.572, 3.545, 21.991], [9.74, 7.025, 18.311], [7.352, 5.384, 19.414], [2.306, 2.044, 16.207], [3.576, 7.046, 21.999], [4.937, 5.281, 20.141], [4.692, 1.797, 22.279], [7.356, 0.044, 23.385], [0.811, 1.797, 23.767], [9.944, 1.796, 22.291], [2.106, 3.544, 23.389], [5.914, 10.472, 19.594], [1.949, 6.705, 17.858], [8.825, 7.048, 21.994], [6.055, 5.296, 23.756], [2.106, 7.045, 23.39], [6.102, 7.044, 21.798], [0.854, 7.048, 21.805], [4.876, 8.797, 20.164], [3.575, 0.048, 21.992], [2.901, 7.924, 15.806], [7.628, 5.251, 15.75], [2.11, 0.045, 23.391], [10.341, 5.23, 16.461], [8.794, 8.76, 18.636], [7.401, 8.771, 19.991], [10.159, 1.854, 20.142], [7.322, 1.517, 19.491], [0.808, 5.3, 23.757], [9.837, 10.489, 18.335], [8.498, 5.298, 23.809], [4.689, 5.295, 22.281], [6.156, 7.031, 19.698], [6.06, 1.798, 23.752], [0.292, 7.479, 14.834], [10.252, 5.283, 20.218], [0.996, 3.639, 19.747], [5.374, 8.308, 16.062], [8.828, 0.045, 22.0], [0.854, 0.044, 21.81], [6.103, 0.045, 21.799], [0.872, 0.049, 19.706], [9.94, 5.299, 22.285], [5.671, 7.357, 11.899], [9.192, 7.99, 13.976], [1.681, 4.298, 14.968], [5.004, 7.653, 10.056], [3.571, 5.42, 16.281], [3.599, 1.922, 17.873], [7.07, 9.807, 17.608], [2.135, 3.784, 17.994], [3.485, 8.565, 17.633], [7.269, 7.309, 17.758], [4.442, 6.653, 14.916], [9.197, 4.019, 11.626], [10.08, 3.625, 18.314], [4.754, 3.593, 18.237], [2.014, 9.058, 18.961], [6.247, 0.925, 15.375], [9.642, 1.99, 16.414], [6.94, 4.704, 13.875], [8.12, 8.424, 15.627], [0.628, 3.255, 16.46], [7.582, 3.448, 17.925], [2.07, 1.595, 19.258]]}, "structure_after_r2SCAN": {"cell_angstrom": [10.5, 10.5, 29.0], "elements": "O O O O Si O Si O O O O O Si O O Si Si Si O Si Si O O O Si O Si O O Si O O O Si O O O O O Si Si O O Si O O O O O Si Si O O O O O O Si Si O Si O O O Si Si O O Si O O Si O O Hf Hf O O O O O O O O O Hf Hf O Hf O Hf Hf Hf Hf O O Hf O Hf O O O O O O O O Hf Hf O Hf Hf Hf O O O Hf O O O O O O Hf O Hf O O O O O O Hf Hf O O O Hf O O O O Hf Hf Hg Zr O O O Zr O O Zr O Zr O O O O Hg O Zr O Zr O O", "tags": "1011000011011110101110010000111011011111000100010111010000001110010100101121121211222112121112222122121112122222112222212112111112122121111222121111111111111111111111", "positions_angstrom": [[6.299, 2.449, 10.084], [8.443, 6.073, 7.729], [6.428, 4.505, 11.796], [6.152, 0.662, 11.956], [9.724, 2.888, 8.21], [2.887, 0.908, 7.915], [4.263, 3.494, 6.882], [10.034, 6.24, 5.719], [0.728, 9.115, 10.067], [2.993, 2.121, 12.932], [4.219, 4.968, 6.216], [2.882, 5.933, 13.363], [3.473, 1.779, 9.141], [1.97, 7.953, 12.051], [5.979, 6.487, 13.784], [7.697, 0.242, 5.74], [1.971, 1.606, 11.798], [8.454, 5.959, 6.096], [8.717, 1.21, 11.867], [6.56, 7.99, 16.462], [6.26, 4.067, 10.271], [3.634, 6.554, 8.077], [2.22, 6.694, 5.913], [9.447, 2.049, 9.596], [1.938, 1.7, 6.828], [7.77, 4.581, 5.505], [6.352, 8.117, 5.999], [4.83, 7.526, 5.855], [9.143, 6.237, 10.406], [6.005, 0.867, 10.352], [0.529, 2.308, 11.902], [3.028, 2.708, 6.126], [8.901, 8.78, 8.875], [8.782, 5.358, 9.094], [8.655, 2.882, 7.023], [7.504, 4.452, 9.346], [7.248, 2.421, 13.668], [5.062, 4.993, 9.705], [2.436, 2.079, 10.324], [9.597, 2.377, 11.188], [7.491, 9.409, 8.383], [9.236, 10.458, 5.296], [0.541, 7.594, 7.814], [0.944, 9.146, 11.682], [6.641, 9.567, 5.267], [3.904, 3.24, 8.475], [10.012, 4.357, 8.845], [6.836, 10.15, 9.676], [6.643, 8.289, 7.582], [4.091, 6.28, 9.606], [9.55, 5.445, 11.778], [1.73, 0.018, 11.997], [7.672, 0.173, 7.374], [10.076, 8.898, 12.524], [0.144, 10.117, 7.581], [0.609, 8.67, 5.412], [5.844, 3.1, 6.711], [0.024, 8.908, 8.662], [0.727, 7.261, 6.213], [7.322, 1.73, 5.188], [2.087, 6.348, 11.994], [4.898, 4.119, 14.298], [2.836, 5.946, 10.617], [1.306, 0.767, 5.656], [0.179, 10.134, 5.951], [7.47, 1.029, 12.858], [0.671, 2.4, 7.629], [8.659, 6.068, 13.001], [3.73, 6.478, 6.48], [7.495, 7.1, 5.454], [4.513, 0.735, 9.793], [7.357, 3.101, 6.094], [0.626, 5.64, 12.06], [1.856, 4.614, 19.781], [6.955, 6.332, 23.098], [3.188, 4.58, 18.243], [4.516, 1.068, 19.803], [8.103, 1.083, 23.526], [4.321, 6.281, 17.971], [8.429, 2.834, 21.713], [4.466, 1.462, 15.764], [9.854, 8.04, 19.933], [2.852, 4.579, 23.523], [0.455, 2.83, 21.52], [0.416, 8.082, 23.478], [1.203, 5.635, 15.635], [3.284, 2.869, 14.71], [8.104, 8.081, 23.526], [8.265, 4.634, 17.382], [5.703, 2.835, 21.513], [8.592, 1.233, 18.006], [5.952, 2.817, 19.287], [0.465, 6.208, 19.372], [6.955, 2.832, 23.099], [2.858, 8.086, 23.522], [5.662, 8.084, 23.467], [4.294, 8.085, 21.993], [4.007, 9.85, 17.785], [9.546, 8.083, 22.004], [2.858, 1.083, 23.522], [7.62, -0.219, 13.919], [3.174, 2.832, 21.705], [9.389, 6.367, 18.068], [7.006, 4.709, 19.158], [2.054, 1.474, 15.906], [3.179, 6.333, 21.713], [4.576, 4.594, 19.876], [4.294, 1.084, 21.992], [6.958, -0.669, 23.099], [0.414, 1.084, 23.481], [9.546, 1.084, 22.005], [1.708, 2.831, 23.103], [5.582, 9.828, 19.338], [1.621, 5.984, 17.668], [8.427, 6.336, 21.708], [5.658, 4.583, 23.47], [1.708, 6.332, 23.103], [5.705, 6.331, 21.511], [0.457, 6.335, 21.519], [4.474, 8.095, 19.788], [3.178, -0.665, 21.706], [2.661, 7.278, 15.748], [7.421, 4.816, 15.658], [1.712, -0.668, 23.104], [10.083, 4.583, 16.252], [8.441, 8.099, 18.423], [7.042, 8.091, 19.794], [9.782, 1.153, 19.861], [6.973, 0.881, 19.269], [0.41, 4.587, 23.471], [9.506, 9.794, 18.059], [8.1, 4.585, 23.522], [4.292, 4.582, 21.995], [5.816, 6.351, 19.41], [5.662, 1.085, 23.466], [0.073, 7.092, 14.84], [9.856, 4.566, 19.903], [0.633, 2.917, 19.467], [5.077, 7.851, 15.908], [8.431, -0.668, 21.713], [0.456, -0.668, 21.523], [5.706, -0.668, 21.513], [0.508, -0.641, 19.439], [9.542, 4.586, 21.998], [5.532, 7.142, 11.95], [9.103, 7.856, 13.948], [1.371, 3.729, 14.705], [4.889, 7.6, 10.139], [3.231, 4.71, 16.036], [3.255, 1.265, 17.59], [6.718, 9.292, 17.494], [1.803, 3.084, 17.751], [3.218, 7.929, 17.567], [6.911, 6.774, 17.548], [4.232, 6.149, 14.859], [9.127, 3.882, 11.637], [9.748, 2.906, 18.013], [4.418, 2.915, 17.973], [1.654, 8.334, 18.795], [6.078, 0.484, 15.12], [9.352, 1.299, 16.124], [6.821, 4.393, 13.779], [7.891, 8.065, 15.569], [0.333, 2.599, 16.141], [7.251, 2.764, 17.654], [1.694, 0.887, 18.959]]}, "run_times": ["melt and quench of 2 cells with the learned potential PET-MAD, 64 runs (166 atoms): 2,075 to 6,027 s each on 4 vCPUs (AMD EPYC, Intel Xeon).", "r²SCAN relaxation, 120 runs (166 atoms): 161 to 1,134 s each on 16 vCPUs (AMD EPYC, Intel Xeon).", "HSE06 single point, 3 runs (166 atoms): 475 to 554 s each on 16 vCPUs (AMD EPYC)."]}